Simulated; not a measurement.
{"formula": "Ba3Zr2O7", "space_group": "I4/mmm", "property": "electric field gradients and quadrupole couplings", "method": {"name": "r²SCAN", "program": "dft", "known_error": "In our tests on 74 crystals, 83 quadrupole couplings of various elements lay typically 10% from the measured ones, and within 25% four times in five, though small ones can be far off."}, "notes": ["The gradients are for atoms at rest. Vzz is the tensor's principal value of largest size. A coupling is the size of eQVzz/h, for the isotope's tabulated quadrupole moment Q (Stone, IAEA, INDC(NDS)-0833, 2021). A site's number counts its element's sites in the structure's order.", "The remaining notes are on the crystal's structure and ground state.", "The gap in r²SCAN is typically 20 to 30% too narrow, by our tests."], "values": {"sites": {"Ba1": {"Vzz_1e21_V_per_m2": 1.79, "asymmetry": 0.0, "isotope": "137Ba", "quadrupole_coupling_size_MHz": 10.2, "highest_NQR_line_MHz": 5.12}, "Ba2": {"Vzz_1e21_V_per_m2": -8.05, "asymmetry": 0.0, "isotope": "137Ba", "quadrupole_coupling_size_MHz": 45.9, "highest_NQR_line_MHz": 23.0}, "Zr": {"Vzz_1e21_V_per_m2": -1.2, "asymmetry": 0.0, "isotope": "91Zr", "quadrupole_coupling_size_MHz": 5.11, "highest_NQR_line_MHz": 1.53}, "O1": {"Vzz_1e21_V_per_m2": -1.09, "asymmetry": 0.0, "Vzz_axis": "along c (towards a neighbouring Zr)", "isotope": "17O", "quadrupole_coupling_size_MHz": 0.673, "highest_NQR_line_MHz": 0.202}, "O2": {"Vzz_1e21_V_per_m2": -2.48, "asymmetry": 0.0, "Vzz_axis": "along c (towards a neighbouring Zr)", "isotope": "17O", "quadrupole_coupling_size_MHz": 1.53, "highest_NQR_line_MHz": 0.46}, "O3": {"Vzz_1e21_V_per_m2": -1.07, "asymmetry": 0.6, "Vzz_axis": "at right angles to c (towards a neighbouring Zr)", "isotope": "17O", "quadrupole_coupling_size_MHz": 0.66, "highest_NQR_line_MHz": 0.187}}}, "structure": {"cell": {"a": 4.203, "c": 21.854}, "sites": [["Ba", "2a", 0, 0, 0], ["Ba", "4e", 0, 0, 0.186], ["Zr", "4e", 0, 0, 0.4027], ["O", "2b", 0, 0, 0.5], ["O", "4e", 0, 0, 0.307], ["O", "8g", 0, 0.5, 0.0962]], "relaxed_in": "r²SCAN", "starting_structure": "a calculated one from the Materials Project"}, "ground_state": {"method": "r²SCAN", "program": "dft", "energy_above_hull_meV_per_atom": 0, "magnetic_order": "none"}, "notes_on_the_results": {"notes": ["By Löwdin's projections, O1's p orbital along the axis of Vzz holds 1.67 electrons, and the two across it 1.67 each on average; O2's p orbital along the axis of Vzz holds 1.68 electrons, and the two across it 1.66 each on average; O3's p orbital along the axis of Vzz holds 1.66 electrons, and the two across it 1.67 each on average. These counts move charge from anions to cations, so they compare only between sites with like neighbours, and to about 0.03 electron. So small an imbalance says little about the gradient."]}, "run_times": {"this_property": ["r²SCAN single point with electric field gradients (12 atoms, 243 k-points): 9 s on 4 vCPUs (AMD EPYC).", "r²SCAN single point (12 atoms, 243 k-points): 13 s on 4 vCPUs (Intel Xeon).", "Together these used 88 vCPU-seconds."]}}